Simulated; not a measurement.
{"formula": "NaPO3", "space_group": "P-1", "property": "point defect", "of": {"defect": "O vacancy", "site": ["O", "2i", 0.1271, 0.7334, 0.5099]}, "method": {"name": "HSE06 supercell at one k-point, with the atoms held where r²SCAN left them after a search in PBEsol, and corrected for its size", "program": "VASP 6.6.1, with our DFT code for the band gap and the permittivities, and pydefect 0.10.1 for the correction", "known_error": "Seven anion vacancies' levels were 0.5 eV from measured ones on average."}, "notes": ["Only the nearest neighbours are listed, so longer bonds may be left out.", "The remaining notes are on the crystal's structure and ground state.", "The gap in r²SCAN is typically 20 to 30% too narrow, by our tests."], "caution": "Some of these results are doubtful; see the notes after them.", "structure": {"cell": {"a": 7.017, "b": 7.066, "c": 7.832, "alpha": 93.61, "beta": 103.12, "gamma": 90.01}, "sites": [["Na", "2i", 0.0551, 0.2516, 0.2799], ["Na", "2i", 0.256, 0.4769, 0.0148], ["Na", "2i", 0.4215, 0.7434, 0.7017], ["P", "2i", 0.0405, 0.7369, 0.3187], ["P", "2i", 0.2806, 0.9461, 0.1162], ["P", "2i", 0.3792, 0.2644, 0.6784], ["O", "2i", 0.0431, 0.5623, 0.2016], ["O", "2i", 0.1271, 0.7334, 0.5099], ["O", "2i", 0.132, 0.9133, 0.2424], ["O", "2i", 0.1772, 0.1839, 0.7105], ["O", "2i", 0.2424, 0.8062, 0.962], ["O", "2i", 0.2755, 0.1541, 0.0956], ["O", "2i", 0.3658, 0.2694, 0.4873], ["O", "2i", 0.4415, 0.4381, 0.7968], ["O", "2i", 0.4893, 0.9124, 0.247]], "relaxed_in": "r²SCAN", "starting_structure": "a calculated one from the Materials Project"}, "values": {"host_band_gap_eV": 7.2, "stable_charges": [2, 0], "further_charges_may_be_stable": true, "transition_levels": [{"charges": "+2/0", "above_valence_band_eV": 2.67, "below_conduction_band_eV": 4.53}]}, "ground_state": {"method": "r²SCAN", "program": "our DFT code", "energy_above_hull_meV_per_atom": 0, "magnetic_order": "none"}, "notes_on_the_results": {"notes": ["Charges from +2 to 0 were calculated, in a supercell of 90 atoms whose images lie 10.0 Å apart. There, at one mean-value k-point, away from Γ, VASP relaxed eight defect structures with PBEsol, and then, with r²SCAN, the best at each charge that the defect held. A relaxation stops, often at its first step in the second functional, once it is predicted to gain under 4 meV more in the first or 8 meV in the second, and that gain is counted. One that runs out of steps may have up to 50 meV left. The size correction (after Kumagai and Oba) uses a static permittivity of 4.6 to 5.8 by axis. Of three sites it is on the one that is lowest at a charge of +2, by 0.12 and 1.86 eV in PBEsol. Its other charges were started only there, and on another site its levels may differ. Of the nine sites that O has, only three were calculated.", "VASP then ran HSE06 on three of the defect's structures and on the perfect cell, with the atoms held. Those are the states that were stable in r²SCAN or might become so, and the hybrid hasn't tested any other charge. The valence-band top is the perfect cell's highest level, moved by r²SCAN's step from its k-point to the true top, and the gap of 7.2 eV is HSE06's by our DFT code.", "As the Fermi level rises through the gap, the defect's charge goes from +2 to 0. (+2/0) lies 2.67 eV above the valence-band top and 4.53 eV below the conduction-band bottom. It takes more than one electron at once (negative U), and there the charge +1 lies 0.81 eV higher. No negative state was found to be stable in the gap.", "Counting from the valence-band top, the study from r²SCAN's energies, in the same gap, has (+2/0) at 2.62 eV.", "At a charge of +2, one P atom nearby moves 1.4 Å away from the site, and then has 4 O at 1.46 to 1.65 Å. At a charge of 0, its nearest P (at first 1.48 Å away) moves about 0.15 Å inwards.", "No run was made at a negative charge, since the search stops where PBEsol shows no level of the defect's own for more electrons, so such a state isn't ruled out.", "HSE06 often makes so wide a gap too narrow, by a few tenths of an eV or, in the widest, by over 2 eV, so levels may lie further from one edge or both than is given, and one just inside the true gap may be missed."]}, "run_times": {"this_property": ["Our DFT code, r²SCAN single point (30 atoms, 24 k-points): 26 s on 4 vCPUs (Intel Xeon Platinum 8259CL).", "Our DFT code, HSE06 single point with band energies (30 atoms, 18 k-points, bands at 1 k-point): 1.8 min on 16 vCPUs (AMD EPYC).", "Our DFT code, r²SCAN single point with band energies (30 atoms, 48 k-points, bands at 4 k-points): 10 s on 16 vCPUs (AMD EPYC).", "Our DFT code, r²SCAN DFPT Γ-point phonons, permittivity and Born charges with their ground state (30 atoms, 24 k-points, further k-points of its own for the field's response): 53 s on 16 vCPUs (AMD EPYC).", "pydefect, finite-size charge corrections, 10 runs: 2 to 3 s each on 4 vCPUs (AMD EPYC), summing to 27 s.", "Its runs, timed or not, include those on the perfect crystal, and the semilocal search for the defect's structures."]}}